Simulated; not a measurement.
{"formula": "Pt5GeSb", "space_group": "P4/mmm", "property": "orbital make-up of the electronic states", "method": {"name": "r²SCAN, with Löwdin's projections of the states", "program": "our DFT code", "known_error": "In our tests on 61 crystals, our DFT code and VASP agreed within 0.05 eV on a centre and 1 point on a share nine times in ten, but another choice of orbitals often changes a share by 10 to 60% of itself, and typically moves a centre by 0.1 eV, or by 0.3 for an early metal's d and 0.7 for a metal's p."}, "notes": ["Our DFT code projects the states on free atoms' orbitals, made orthogonal by Löwdin's method, and our own script averages over energy, so counts and shares are approximate.", "A shell's centre is the mean energy of the middle 80% of its filled states, over all its element's atoms, and its marks are the means around their 10% and 90% points. Its count includes its share of the bonds, so a formally empty shell has one too.", "Energies are from the Fermi level, and states are counted down to −12 eV, or −17 for Ge 4s, Ge 4p, Sb 5s and Sb 5p. A shell may have gaps between its marks, so its centre is a mean and needn't be a level. Weight in a distant band can pull a mark far out, and the centre too.", "Densities of states are of both spins, and are converged to about 5%, except beside narrow peaks and in dips. Those at the Fermi level are averaged over about 0.1 eV, so beside a steep edge they take in its tail.", "The rest of the states lies in shells that aren't named, such as most elements' outer s, or in no orbital, as between the atoms. Most metals' empty p shells aren't projected on, so their neighbours' counts and shares take in part of that weight.", "These states are calculated without spin–orbit coupling, which would split Pt 5d and Sb 5p."], "values": {"filled_shells": {"Pt 5d": {"electrons_per_atom": 9.1, "centre_eV": -3.71, "lower_mark_eV": -6.3, "upper_mark_eV": -1.6}, "Ge 4s": {"electrons_per_atom": 1.4, "centre_eV": -10.63, "lower_mark_eV": -11.8, "upper_mark_eV": -4.5}, "Ge 4p": {"electrons_per_atom": 2.9, "centre_eV": -5.26, "lower_mark_eV": -7.7, "upper_mark_eV": -1.8}, "Sb 5s": {"electrons_per_atom": 1.7, "centre_eV": -10.5, "lower_mark_eV": -12.6, "upper_mark_eV": -2.0}, "Sb 5p": {"electrons_per_atom": 3.1, "centre_eV": -5.84, "lower_mark_eV": -8.0, "upper_mark_eV": -1.6}}, "states_at_the_fermi_level_per_eV_per_atom": 0.47, "mean_states_per_eV_per_atom_in_ranges_from_the_fermi_level": {"−1.5 to 0 eV": 0.44, "−0.3 to 0 eV": 0.37, "0 to 0.3 eV": 0.57, "0 to 1.5 eV": 0.44}, "shares_at_the_fermi_level_percent": {"Pt 5d": 60, "Sb 5p": 17, "Ge 4s": 3, "Sb 5s": 3, "Ge 4p": 2, "the rest": 15}, "states_at_the_fermi_level_per_eV_per_atom_of_its_element": {"Pt 5d": 0.39, "Ge 4s": 0.097, "Ge 4p": 0.079, "Sb 5s": 0.095, "Sb 5p": 0.55}}, "structure": {"cell": {"a": 3.996, "c": 7.267}, "sites": [["Pt", "1a", 0, 0, 0], ["Pt", "4i", 0, 0.5, 0.2894], ["Ge", "1b", 0, 0, 0.5], ["Sb", "1c", 0.5, 0.5, 0]], "relaxed_in": "r²SCAN", "starting_structure": "a calculated one, made by putting other elements into a structure from the Materials Project or the Crystallography Open Database and relaxing it with the learned potential PET-OMat"}, "ground_state": {"method": "r²SCAN", "program": "our DFT code", "energy_above_hull_meV_per_atom": 56, "magnetic_order": "none"}, "notes_on_the_results": {"notes": ["Within 1.5 eV of the Fermi level the density of states, per eV and atom and averaged over about 0.1 eV, is highest (1.08) at the lower end of that range. Within 1.5 eV of the Fermi level it is lowest (0.15) at −0.50 eV."]}, "run_times": {"this_property": ["Our DFT code, r²SCAN single point with density of states (7 atoms, 405 k-points, 2,601-point k-mesh for the density of states): 41 s on 4 vCPUs (AMD EPYC)."]}}